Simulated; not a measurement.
{"formula": "ZrTeSe", "space_group": "P3m1", "property": "relaxed structure and formation energy", "method": {"name": "r²SCAN+rVV10", "program": "dft", "known_error": "On layered crystals in our tests, it missed measured formation enthalpies by 0.08 eV per atom and volumes by 1.9% on average. Its competing phases and elements may have used one too. Put on one zero, their energies agreed within 0.13 meV per atom in nine of ten, but about one magnetic run in fifty ended in another state."}, "notes": ["A learned potential took the relaxation's first steps, and DFT finished it. No distortion of lower symmetry was looked for, except any that an order of spins or orbitals brings, so the crystal may be unstable against one.", "The values with spin–orbit coupling rest on a further run, with no atom moved. All the others leave it out.", "The hull is built from a list of measured and predicted phases of these elements, in the same method. Most of those were relaxed by a learned potential and then loosely by DFT, which in a few left the potential's cell as it was.", "In our tests the cohesive energies of 22 transition metals missed by 0.4 eV per atom on average, and a compound carries its elements' errors in proportion.", "The formation energy is relative to ω-Zr (lower in r²SCAN+rVV10 than its usual form), trigonal Te and trigonal Se.", "Our list of phases has no other structure of this formula, so none was compared."], "caution": "Some of these results are doubtful; see the notes after them.", "values": {"formation_energy_eV_per_atom": -1.31, "energy_above_hull_meV_per_atom": 3, "cohesive_energy_eV_per_atom": 5.04, "band_gap_eV": 0.0, "states_at_fermi_level_per_eV_per_atom": 0.06, "unenhanced_sommerfeld_coefficient_mJ_per_K2_per_mol_of_atoms": 0.15, "density_g_per_cm3": 5.81, "volume_Å3_per_atom": 28.38, "magnetic_order": "none", "formation_energy_with_spin_orbit_eV_per_atom": -1.308, "band_gap_with_spin_orbit_eV": 0.0, "states_at_fermi_level_with_spin_orbit_per_eV_per_atom": 0.12, "dimensions_of_bonding": 2, "is_polar": true, "nearest_neighbours_Å": {"Zr–Se": 2.69, "Zr–Te": 2.91}, "neighbours": {"Zr": "3 Se at 2.69 Å and 3 Te at 2.91 Å [ZrSe₃Te₃ octahedron, angles 84 to 93°]", "Te": "3 Zr at 2.91 Å", "Se": "3 Zr at 2.69 Å"}, "shortest_distances_of_other_pairs_Å": {"Zr–Zr": 3.89}, "lowest_mixture_of_other_formulas": [{"formula": "ZrSe2", "space_group": "P-3m1", "share_of_atoms": 0.5, "formation_energy_eV_per_atom": -1.57, "structure_is_from": "the Materials Project"}, {"formula": "ZrTe2", "space_group": "P-3m1", "share_of_atoms": 0.5, "formation_energy_eV_per_atom": -1.057, "structure_is_from": "the Materials Project"}], "energy_above_that_mixture_meV_per_atom": 3}, "structure": {"cell": {"a": 3.892, "c": 6.49}, "sites": [["Zr", "1a", 0, 0, 0], ["Te", "1b", "1/3", "2/3", 0.2857], ["Se", "1c", "2/3", "1/3", 0.7734]], "relaxed_in": "r²SCAN+rVV10", "before_relaxation": {"source": "a calculated one, made by putting other elements into a structure from the Materials Project or the Crystallography Open Database and relaxing it with the learned potential PET-OMat", "space_group": "P3m1", "cell": {"a": 3.894, "c": 6.789}, "sites": [["Zr", "1a", 0, 0, 0], ["Te", "1b", "1/3", "2/3", 0.2764], ["Se", "1c", "2/3", "1/3", 0.7806]]}}, "notes_on_the_results": {"notes": ["The states at the Fermi level are averaged over about 0.1 eV. Its bands overlap so little that this average may be what gives it most of them, so they and the Sommerfeld coefficient are only rough.", "Through its 3 Te and 3 Se, Zr shares edges with 6 Zr.", "The strongest bonds, judged by their lengths, form layers, and the shortest contact between those is Te–Se at 3.88 Å.", "No lower state came from starting with parallel spins.", "It has no gap, as the valence and conduction bands overlap, by at least 0.06 eV.", "With spin–orbit coupling it has no gap, as the valence and conduction bands overlap by at least 0.31 eV. Without it there is none, as they overlap by at least 0.06 eV. The two overlaps come from different k-points, so a change in them needn't all be the coupling's.", "Its bands, in r²SCAN+rVV10, touch or overlap only slightly, and that functional can close a real gap."]}, "run_times": {"relaxation_and_ground_state": ["r²SCAN+rVV10 single point, 4 runs (3 atoms): from 8 s (144 k-points, spin-polarised) to 14 s (450 k-points, spin-polarised, light settings) on 4 vCPUs (AMD EPYC), summing to 42 s.", "r²SCAN+rVV10 relaxation (3 atoms, 450 k-points, 7 steps): 15 s on 4 vCPUs (AMD EPYC).", "r²SCAN+rVV10 relaxation (3 atoms, 2,890 k-points, 5 steps): 22 s on 16 vCPUs (AMD EPYC).", "r²SCAN+rVV10 single point with band energies, 2 runs (3 atoms, 600 k-points): 9 s (bands at 21 k-points) and 20 s (bands at 320 k-points) on 4 vCPUs (AMD EPYC).", "r²SCAN+rVV10 single point with band energies (3 atoms, 600 k-points, bands at 1,005 k-points): 20 s on 16 vCPUs (AMD EPYC).", "r²SCAN+rVV10 single point with density of states (3 atoms, 1,944 k-points): 20 s on 4 vCPUs (AMD EPYC).", "r²SCAN+rVV10+SOC single point with density of states (3 atoms, 1,944 k-points): 21 s on 16 vCPUs (AMD EPYC).", "r²SCAN+rVV10+SOC single point with band energies (3 atoms, 1,944 k-points, bands at 9 k-points): 14 s on 16 vCPUs (AMD EPYC).", "Together these used 28 vCPU-minutes."]}}